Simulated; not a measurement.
{"formula": "KAg2RhF6", "space_group": "R-3", "property": "refractive index and optical absorption", "method": {"name": "r²SCAN by independent particles, moved to HSE06's gap, without excitons, local fields, phonons or spin–orbit coupling", "program": "dft", "known_error": "In our tests on 54 crystals with direct gaps over 1.2 eV, it missed the refractive index measured below the gap by 3% on average, while Abbe numbers were about a quarter too high, and absorption near the edge was often only half the measured."}, "notes": ["If this gap lies between the filled and the empty d levels of Rh, excitations within that shell can absorb light far below it.", "The onsets share the error of HSE06's gap. In our tests on 13 compounds of Ru, Rh or Os without moments, to which it gave under 2.3 eV, HSE06's gap was always wider than the measured one, by 0.35 eV on average.", "The remaining notes are on the crystal's structure and ground state.", "r²SCAN puts Cu's and Ag's filled d levels too high, so such a compound's gap is typically 1 to 2 eV too narrow, and can close."], "values": {"refractive_index_at_long_wavelengths": 1.65, "electronic_permittivity": 2.71, "refractive_index_at_589_nm": 1.67, "refractive_index_at_589_nm_by_polarisation": {"across c": 1.68, "along c": 1.66}, "birefringence_at_long_wavelengths": 0.013, "birefringence_at_589_nm": 0.016, "abbe_number": 38, "onset_of_direct_absorption_at_1_per_μm_eV": 4.32, "onset_above_band_gap_eV": 0.53, "onset_of_direct_absorption_at_10_per_μm_eV": 5.32, "direct_absorption_at_589_nm_per_μm": 0, "efficiency_of_an_ideal_solar_cell_0.5_μm_thick_by_direct_absorption_percent": 0.0}, "structure": {"cell": {"a": 6.153, "c": 14.189}, "sites": [["K", "3a", 0, 0, 0], ["Ag", "6c", 0, 0, 0.2678], ["Rh", "3b", 0, 0, 0.5], ["F", "18f", 0.0061, 0.267, 0.5804]], "relaxed_in": "r²SCAN", "starting_structure": "a calculated one from the Alexandria database"}, "ground_state": {"method": "r²SCAN", "program": "dft", "energy_above_hull_meV_per_atom": 31, "magnetic_order": "none"}, "notes_on_the_results": {"notes": ["Every transition is moved up by 1.73 eV, which makes the least direct gap 4.02 eV, as in HSE06. The band gap in HSE06 is 3.79 eV, and without phonons nothing is absorbed between the two.", "The transition across r²SCAN's least direct gap, at Γ, is forbidden or nearly so: its Kane energy 2|p|²/m is under 0.01 eV. No transition at that point up to 3.0 eV higher has a mean Kane energy of 1 eV.", "Direct absorption that is under 1 per μm, but can still matter in a thick piece, begins at the least direct gap of 4.02 eV.", "The polarisations' onsets lie close together: their spread, from where one reaches 1 per μm to where all do, is 0.05 eV.", "Up to 11 eV, the mean ε₂, smoothed by 0.1 eV, has peaks of 0.47 at 4.5 eV, 2.0 at 5.7 eV, 4.2 at 8.3 eV and 6.3 at 9.4 eV."]}, "run_times": {"this_property": ["HSE06 single point with band energies (10 atoms, 4×4×4 k-mesh, bands at 1 k-point): 12 s on 16 vCPUs (Intel Xeon).", "r²SCAN single point with independent-particle optics (10 atoms, 5×5×5 k-mesh, 91 bands, k·p interpolation between the k-points): 39 s on 4 vCPUs (Intel Xeon).", "r²SCAN single point with independent-particle optics (10 atoms, 5×5×5 k-mesh, 1 k-point for the optics, 21 empty bands): 16 s on 4 vCPUs (Intel Xeon).", "Together these used 6.9 vCPU-minutes."]}}